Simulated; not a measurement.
{"formula": "Rb2NaBi", "space_group": "P6_3/mmc", "property": "effective masses", "method": {"name": "r²SCAN+rVV10 without spin–orbit coupling or phonons, as the bare bands' conductivity masses, averaged over each edge's carriers at 300 K", "program": "The DFT code and BoltzTraP2 26.3.1", "known_error": "In our tests on two lead chalcogenides, of whose gaps spin–orbit coupling takes much, masses without it were about four times the measured ones or more."}, "notes": ["A carrier's mass is the harmonic mean over directions.", "The distance to the next band is the least at one k-point, among the states within 0.1 eV of the edge.", "Spin–orbit coupling splits a degenerate valence top, and can make the holes' density-of-states mass lighter.", "The remaining notes are on the crystal's structure and ground state.", "Without spin–orbit coupling, the gap in r²SCAN+rVV10 of a compound of Pb, Bi or Po can be far wider than the real one, as it is in PbTe and Bi₂Te₃.", "With spin–orbit coupling a gap in r²SCAN+rVV10 is usually too narrow, so it needn't be nearer the real one than the gap without."], "caution": "Some of these results are doubtful; see the notes after them.", "structure": {"cell": {"a": 5.786, "c": 11.725}, "sites": [["Rb", "4f", "1/3", "2/3", 0.5856], ["Na", "2b", 0, 0, 0.25], ["Bi", "2c", "1/3", "2/3", 0.25]], "relaxed_in": "r²SCAN+rVV10", "starting_structure": "a calculated one, made by putting other elements into a structure from the Materials Project or the Crystallography Open Database and relaxing it with the learned potential PET-OMat"}, "values": {"electron_mass_mₑ": 0.11, "electron_masses_by_direction_mₑ": {"in the ab plane": 0.1, "along c": 0.15}, "electron_density_of_states_mass_mₑ": 0.11, "effective_density_of_conduction_states_at_300_K_per_cm3": 8.6e+17, "conduction_bottom_at": "Γ", "distance_to_the_next_conduction_band_eV": 1.66, "hole_mass_mₑ": 2.0, "hole_masses_by_direction_mₑ": {"in the ab plane": 1.7, "along c": 2.8}, "hole_density_of_states_mass_mₑ": 3.2, "effective_density_of_valence_states_at_300_K_per_cm3": 1.4e+20, "valence_top_at": "Γ", "distance_to_the_next_valence_band_eV": 0.0}, "ground_state": {"method": "r²SCAN+rVV10", "program": "dft", "energy_above_hull_meV_per_atom": 0, "magnetic_order": "none"}, "notes_on_the_results": {"notes": ["Spin–orbit coupling, which is left out, takes much of HSE06's gap, so the real masses may be far from these, and even several times lighter.", "Two bands meet at the valence top, to within 5 meV.", "With spin–orbit coupling HSE06 leaves little or no gap, so the real crystal may be a semimetal without these band edges."]}, "run_times": {"this_property": ["r²SCAN+rVV10 single point with band energies, 2 runs (8 atoms, 81 k-points): 13 s (bands at 23 k-points) and 14 s (bands at 24 k-points) on 4 vCPUs (Intel Xeon).", "r²SCAN+rVV10 single point with band energies, 4 runs (8 atoms, 81 k-points): from 5 s (bands at 90 k-points) to 21 s (bands at 320 k-points) on 16 vCPUs, summing to 52 s.", "BoltzTraP2, band interpolation and Boltzmann transport (8 atoms, 6 bands, 224 irreducible k-points): 11 s on 4 vCPUs (AMD EPYC).", "Together these used 16 vCPU-minutes."]}}